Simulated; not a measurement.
{"material": "amorphous SiO₂/largely crystalline HfO₂ with an oxide layer of 75% In and 25% Ti", "family": "dipole layers between amorphous silica and largely crystalline hafnia", "design": {"dopant": "In", "codopant": "Ti", "share": 25}, "added_cations_1e14_per_cm2": {"In": 5.44, "Ti": 1.81}, "method": "Learned potentials made this structure. NEP89 quenched the two films, and PET-MAD relaxed them, and then, with every mass set to 25 u, melted the middle of the stack at 5000 K, held it at 3200 K for 4.5 ps, cooled it to 1400 K in 9 ps and then to 100 K, and relaxed it. r²SCAN at 500 eV (PAW, Γ point, dipole correction) then relaxed it for up to 12 steps, towards 0.12 eV/Å. Atoms tagged 0 stayed where the potentials put them, and those tagged 2 moved as one body. The undoped stacks' and crystalline oxides' values were calculated beforehand in the DFT code, with the same PAW files. A threshold shift is the vacuum step of a blank, which is the same stack with a layer of HfO₂, less this stack's.", "check_against_measurements": "This method missed its check: for six elements, differences between mean shifts were 0.32 V off, where 0.25 was allowed and predicting no change gives 0.44. That supports a large change's direction, and not its size. The other quantities are unchecked. No measured shift was compared for In. Measured with Ti alone, in other stacks: about +0.25 V for 1 nm of its oxide (Maeng et al., Applied Physics Letters 96, 082905, 2010).", "limits": "There is no silicon channel, gate metal or fixed charge, and the layer was put at the interface by hand. The potentials have no explicit long-range electrostatics. PET-MAD's energies favour large dipoles more than r²SCAN's do, so it probably exaggerates differences between layers. The slab's free faces can set its gap. The melt's height is fixed by an assumed volume for each oxide, which the added thickness mostly repeats.", "note": "This is one small glass. Its step scatters from glass to glass by 0.6 to 1.2 V, depending on the layer, so only the mean of many is a prediction. A state's shares are as the DFT code divides it among the atoms, and another division would give other shares.", "zero_of_the_shifts": "The blank only adds HfO₂ to HfO₂, which should shift nothing, yet its vacuum step lies 0.26 ± 0.05 V from that of the stack with no layer, for an unknown cause. So the zero of these shifts is unsure by about that much, and those from the blank were mostly more negative than the measured ones. This layer's mean shift is negative from the blank and positive from the stack with no layer, so the calculation doesn't show which way it moves a threshold.", "threshold_shift_of_all_cells_V": {"mean": -0.043, "standard_error": 0.065, "cells": 127, "mean_from_the_stack_with_no_layer": 0.22}, "r2SCAN": {"vacuum_step_hafnia_less_silica_eV": -2.373, "slab_gap_eV": 3.295, "highest_filled_state_shares": {"O": 0.96, "Si": 0.03, "Hf": 0.0, "In": 0.01, "Ti": 0.0}, "lowest_empty_state_shares": {"O": 0.2, "Si": 0.0, "Hf": 0.05, "In": 0.01, "Ti": 0.73}, "threshold_shift_V": 0.88, "largest_force_left_eV_per_angstrom": 0.095, "dopants": {"In": {"effective_coordination_number": 4.97, "oxygen_bond_angstrom": 2.126, "share_of_its_oxygens_on_Si": 0.29, "share_of_its_oxygens_on_Hf": 0.75}, "Ti": {"effective_coordination_number": 4.68, "oxygen_bond_angstrom": 1.871, "share_of_its_oxygens_on_Si": 0.1, "share_of_its_oxygens_on_Hf": 0.8}}, "Si_O_Si_bridges": 42, "oxygens_on_one_Si": 12, "O_O_bonds": 0}, "HSE06_on_that_structure": {"vacuum_step_hafnia_less_silica_eV": -2.527, "slab_gap_eV": 4.589}, "structure_from_the_learned_potentials": {"cell_angstrom": [10.5, 10.5, 29.0], "elements": "O Si Si O O Si Si O O Si O O Si O O O O O Si O O O O O O O O O Si O O Si O O O Si Si O O O Si O O O Si O O Si O O Si Si Si O Si O O O O Si O O Si Si Si O Si Si O O O O Hf Hf O Hf Hf O O O Hf Hf O O O O O O O O O O Hf O O O Hf Hf Hf O O O O O O Hf O Hf O O O O O O O O O Hf Hf Hf O O O Hf O O O Hf O O Hf Hf Hf O O Hf O O Hf O O Hf O Hf In O O Ti In O O O O O In O O Ti In O In O O In O", "tags": "100010111110100100110000101010101110111100001000010111000110101000100110121112112212122212122221121221112221121211222221211111121211212222111122111111111111111111111", "positions_angstrom": [[10.147, 10.49, 10.062], [2.773, 7.508, 6.104], [5.548, 6.995, 6.908], [3.584, 1.217, 7.849], [3.179, 0.532, 10.606], [3.217, 6.475, 8.614], [10.2, 5.005, 10.624], [6.637, 5.029, 16.594], [5.948, 2.093, 19.429], [5.207, 8.469, 15.01], [7.706, 2.644, 9.198], [2.497, 7.604, 7.704], [2.97, 0.796, 12.238], [8.548, 8.969, 5.946], [0.393, 4.509, 6.683], [2.106, 2.163, 12.389], [6.854, 7.806, 7.42], [10.115, 5.268, 9.046], [3.676, 1.686, 9.502], [7.755, 0.078, 16.728], [9.142, 8.653, 8.516], [6.147, 5.694, 6.146], [2.276, 0.732, 5.717], [8.913, 0.657, 7.483], [0.369, 6.321, 11.288], [10.33, 0.14, 5.339], [8.52, 9.02, 11.664], [8.212, 4.478, 7.39], [8.776, 10.438, 10.979], [4.796, 1.503, 5.567], [9.062, 3.087, 14.134], [2.027, 4.667, 6.636], [2.857, 6.618, 10.16], [5.479, 8.033, 13.516], [5.224, 2.055, 9.809], [0.05, 9.358, 8.937], [6.193, 3.286, 9.402], [1.983, 10.432, 13.312], [8.18, 8.95, 14.605], [4.379, 4.306, 18.251], [6.69, 4.342, 6.847], [7.545, 0.778, 5.223], [4.416, 7.71, 5.952], [2.776, 3.269, 6.227], [2.122, 3.49, 11.441], [5.593, 3.934, 7.989], [2.401, 5.958, 5.668], [9.656, 5.201, 7.498], [9.346, 6.672, 6.887], [0.622, 3.731, 10.916], [8.824, 0.057, 5.951], [7.274, 4.601, 11.804], [1.564, 7.33, 10.851], [0.97, 8.341, 9.764], [1.202, 10.078, 6.044], [2.55, 5.073, 8.124], [4.798, 6.534, 8.268], [8.781, 4.688, 11.242], [4.39, 0.795, 12.971], [6.364, 1.635, 5.98], [6.28, 4.465, 10.507], [6.475, 1.238, 7.562], [8.137, 2.122, 13.203], [3.366, 1.736, 6.334], [7.773, 1.135, 8.545], [0.888, 9.844, 7.634], [7.431, 10.242, 15.168], [8.456, 7.984, 7.212], [6.737, 3.186, 5.735], [7.058, 5.87, 12.735], [7.622, 0.184, 9.837], [1.851, 8.677, 5.451], [4.466, 8.607, 19.618], [4.629, 2.089, 23.351], [7.435, 1.089, 14.256], [6.308, 0.646, 18.064], [1.328, 3.283, 19.692], [2.878, 0.941, 23.776], [9.822, 4.118, 20.138], [5.533, 1.898, 16.692], [2.875, 10.007, 22.248], [6.381, 10.005, 22.246], [0.618, 9.235, 15.197], [4.628, 3.342, 21.77], [8.74, 3.668, 17.824], [6.38, 8.632, 23.716], [9.878, 8.632, 23.728], [8.139, 8.594, 21.765], [2.794, 7.337, 19.718], [2.876, 6.194, 23.777], [6.495, 9.345, 19.763], [4.628, 0.618, 21.961], [9.876, 4.752, 22.252], [8.128, 5.87, 21.957], [6.379, 0.94, 23.774], [3.623, 8.539, 15.265], [7.934, 3.112, 19.61], [4.628, 7.34, 23.348], [2.085, 8.409, 14.054], [1.12, 8.594, 21.765], [8.13, 3.344, 21.768], [10.104, 1.577, 16.192], [6.394, 4.414, 20.14], [4.844, 6.968, 18.463], [1.127, 0.621, 21.959], [2.875, 4.753, 22.255], [4.627, 5.867, 21.962], [10.48, 7.633, 16.304], [9.335, 8.67, 17.721], [6.38, 3.382, 23.723], [10.029, 7.096, 19.892], [8.13, 0.621, 21.956], [1.227, 9.758, 17.979], [1.044, 3.678, 15.226], [1.127, 3.343, 21.772], [2.874, 8.633, 23.716], [6.378, 6.192, 23.775], [8.13, 2.088, 23.35], [6.378, 4.754, 22.252], [2.644, 0.624, 18.259], [4.629, 8.592, 21.765], [6.084, 7.736, 16.166], [2.927, 4.618, 20.176], [9.7, 3.617, 15.899], [3.36, 5.541, 16.247], [9.908, 9.732, 20.104], [2.143, 8.014, 12.166], [8.13, 7.34, 23.348], [2.54, 4.656, 12.5], [9.874, 3.38, 23.726], [8.429, 8.385, 19.607], [1.09, 8.43, 19.533], [1.125, 7.341, 23.349], [4.518, 10.1, 18.194], [9.875, 6.188, 23.777], [9.878, 10.002, 22.25], [9.878, 0.937, 23.777], [1.126, 5.868, 21.961], [2.894, 5.825, 18.25], [3.925, 3.365, 14.69], [1.307, 6.692, 14.759], [2.426, 4.829, 14.529], [2.878, 3.383, 23.727], [1.127, 2.087, 23.354], [4.478, 1.295, 14.927], [3.185, 2.178, 19.489], [2.918, 3.043, 10.062], [4.664, 3.415, 19.787], [4.982, 3.945, 16.306], [0.817, 1.651, 18.742], [9.657, 5.773, 16.35], [7.07, 3.149, 12.559], [7.749, 6.698, 18.653], [1.206, 4.602, 18.217], [9.703, 5.538, 18.498], [8.171, 1.205, 18.989], [2.782, 1.019, 16.242], [6.364, 6.524, 17.458], [9.783, 0.36, 17.918], [5.759, 10.032, 15.245], [1.096, 0.848, 15.015], [8.855, 1.182, 12.075], [1.254, 7.167, 17.723], [7.416, 7.866, 12.889], [2.807, 9.841, 20.087]]}, "structure_after_r2SCAN": {"cell_angstrom": [10.5, 10.5, 29.0], "elements": "O Si Si O O Si Si O O Si O O Si O O O O O Si O O O O O O O O O Si O O Si O O O Si Si O O O Si O O O Si O O Si O O Si Si Si O Si O O O O Si O O Si Si Si O Si Si O O O O Hf Hf O Hf Hf O O O Hf Hf O O O O O O O O O O Hf O O O Hf Hf Hf O O O O O O Hf O Hf O O O O O O O O O Hf Hf Hf O O O Hf O O O Hf O O Hf Hf Hf O O Hf O O Hf O O Hf O Hf In O O Ti In O O O O O In O O Ti In O In O O In O", "tags": "100010111110100100110000101010101110111100001000010111000110101000100110121112112212122212122221121221112221121211222221211111121211212222111122111111111111111111111", "positions_angstrom": [[10.174, 10.526, 10.008], [2.773, 7.508, 6.104], [5.548, 6.995, 6.908], [3.584, 1.217, 7.849], [3.234, 0.449, 10.486], [3.217, 6.475, 8.614], [10.234, 4.945, 10.611], [7.022, 4.732, 16.27], [6.316, 1.734, 19.213], [5.404, 8.258, 14.86], [7.718, 2.637, 9.2], [2.497, 7.604, 7.704], [3.117, 0.699, 12.108], [8.548, 8.969, 5.946], [0.393, 4.509, 6.683], [2.254, 2.074, 12.307], [6.854, 7.806, 7.42], [10.115, 5.268, 9.046], [3.719, 1.644, 9.445], [8.073, -0.151, 16.466], [9.142, 8.653, 8.516], [6.147, 5.694, 6.146], [2.276, 0.732, 5.717], [8.913, 0.657, 7.483], [0.381, 6.262, 11.298], [10.33, 0.14, 5.339], [8.61, 8.916, 11.477], [8.212, 4.478, 7.39], [8.797, 10.382, 10.892], [4.796, 1.503, 5.567], [9.119, 2.93, 14.02], [2.027, 4.667, 6.636], [2.846, 6.576, 10.152], [5.54, 8.0, 13.299], [5.246, 2.039, 9.81], [0.05, 9.358, 8.937], [6.201, 3.27, 9.382], [2.185, 10.315, 13.189], [8.332, 8.833, 14.281], [4.776, 3.986, 18.003], [6.69, 4.342, 6.847], [7.545, 0.778, 5.223], [4.416, 7.71, 5.952], [2.776, 3.269, 6.227], [2.202, 3.408, 11.358], [5.593, 3.934, 7.989], [2.401, 5.958, 5.668], [9.656, 5.201, 7.498], [9.346, 6.672, 6.887], [0.681, 3.691, 10.926], [8.824, 0.057, 5.951], [7.307, 4.519, 11.765], [1.55, 7.286, 10.823], [0.938, 8.318, 9.772], [1.202, 10.078, 6.044], [2.55, 5.073, 8.124], [4.798, 6.534, 8.268], [8.822, 4.57, 11.226], [4.576, 0.651, 12.762], [6.364, 1.635, 5.98], [6.299, 4.45, 10.485], [6.475, 1.238, 7.562], [8.149, 2.022, 13.092], [3.366, 1.736, 6.334], [7.773, 1.135, 8.545], [0.888, 9.844, 7.634], [7.609, 10.073, 14.938], [8.456, 7.984, 7.212], [6.737, 3.186, 5.735], [7.115, 5.779, 12.713], [7.608, 0.155, 9.804], [1.851, 8.677, 5.451], [4.857, 8.245, 19.367], [5.022, 1.653, 23.109], [7.415, 0.968, 14.105], [6.608, 0.368, 17.778], [1.705, 2.877, 19.436], [3.271, 0.505, 23.533], [10.219, 3.728, 19.905], [5.812, 1.666, 16.491], [3.269, 9.57, 22.006], [6.774, 9.569, 22.004], [0.839, 9.051, 15.071], [5.022, 2.906, 21.527], [9.034, 3.39, 17.635], [6.774, 8.196, 23.474], [10.272, 8.195, 23.485], [8.533, 8.158, 21.522], [3.194, 6.958, 19.498], [3.27, 5.757, 23.534], [6.85, 8.975, 19.6], [5.022, 0.181, 21.718], [10.269, 4.315, 22.01], [8.521, 5.434, 21.714], [6.773, 0.504, 23.532], [3.85, 8.313, 15.246], [8.297, 2.734, 19.39], [5.021, 6.904, 23.106], [2.329, 8.304, 13.973], [1.514, 8.158, 21.522], [8.524, 2.908, 21.525], [10.334, 1.378, 16.03], [6.762, 4.042, 19.907], [5.231, 6.645, 18.172], [1.521, 0.185, 21.717], [3.268, 4.317, 22.012], [5.02, 5.431, 21.719], [10.841, 7.354, 16.141], [9.62, 8.387, 17.494], [6.773, 2.946, 23.48], [10.364, 6.742, 19.697], [8.524, 0.184, 21.714], [1.584, 9.345, 17.754], [1.252, 3.387, 14.957], [1.52, 2.906, 21.53], [3.267, 8.197, 23.474], [6.771, 5.756, 23.533], [8.524, 1.651, 23.108], [6.771, 4.318, 22.009], [2.991, 0.231, 18.0], [5.023, 8.156, 21.522], [6.389, 7.414, 15.84], [3.314, 4.221, 19.932], [9.905, 3.398, 15.72], [3.678, 5.27, 16.05], [10.289, 9.349, 19.88], [2.19, 7.964, 12.103], [8.523, 6.904, 23.105], [2.729, 4.566, 12.37], [10.267, 2.944, 23.484], [8.772, 8.036, 19.373], [1.464, 8.053, 19.336], [1.518, 6.905, 23.107], [4.884, 9.752, 17.958], [10.268, 5.752, 23.534], [10.272, 9.566, 22.008], [10.271, 0.5, 23.535], [1.519, 5.432, 21.718], [3.256, 5.47, 18.055], [4.148, 3.127, 14.485], [1.634, 6.512, 14.637], [2.654, 4.594, 14.373], [3.271, 2.946, 23.485], [1.521, 1.651, 23.112], [4.738, 1.069, 14.723], [3.556, 1.811, 19.18], [2.925, 2.982, 9.957], [5.035, 3.062, 19.527], [5.315, 3.717, 16.023], [1.172, 1.242, 18.519], [9.982, 5.507, 16.154], [7.071, 3.068, 12.508], [8.105, 6.377, 18.382], [1.589, 4.205, 17.972], [10.098, 5.202, 18.304], [8.517, 0.846, 18.751], [3.041, 0.741, 16.028], [6.746, 6.226, 17.153], [10.117, 0.016, 17.658], [5.959, 9.801, 15.188], [1.328, 0.799, 14.807], [8.884, 1.102, 11.989], [1.545, 6.765, 17.591], [7.48, 7.764, 12.659], [3.184, 9.452, 19.852]]}, "run_times": ["melt and quench of 2 cells with the learned potential PET-MAD, 64 runs (165 atoms): 2,012 to 5,506 s each on 4 vCPUs (AMD EPYC, Intel Xeon).", "r²SCAN relaxation, 127 runs (165 atoms): 102 to 1,129 s each on 16 vCPUs (AMD EPYC, Intel Xeon).", "HSE06 single point, 4 runs (165 atoms): 474 to 1,427 s each on 16 vCPUs (AMD EPYC, Intel Xeon)."]}